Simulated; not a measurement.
{"material": "Os(0001) on TaN(11−20) (ε-TaN structure)", "family": "metal films on conducting carbides and nitrides", "design": {"metal": "Os(0001)", "substrate": "epsilon-TaN(11-20)"}, "interface": "Os(0001) on TaN(11−20) (ε-TaN structure)", "metal_structure": "hcp", "model": "A clean film on a clean face, at 0 K. It is strained to a common cell with at least six of its atoms to a layer, and never to a smaller one or a multiple of that, even where the two lattices match, so it usually meets the face at many different sites. The work of adhesion is the work to part them, or twice the metal's surface energy if that is less. The contact angle follows from it by the Young–Dupré equation.", "method": "r²SCAN+rVV10 with PAW at 450 eV, in the DFT code. The learned potential PET-MAD searched for the face's reconstruction and the film's placing, and DFT relaxed the lowest that it found, with the ceramic's lower half held and the film's outer layers rigid. There is no dipole correction. Each material's crystal and surface energy, and an insulator's band edges, were calculated once beforehand, and aren't among this design's timed runs.", "check_against_measurements": {"summary": "The work of adhesion was compared with published wetting, mostly read at second hand (Samsonov 1980, Xiao 1996, Nicholas 1998, Frage 2002, and others). Nearly all is of liquid drops, whose works were divided by 0.78, the median ratio of the liquids' measured tensions to the calculated surface energies. Only six pairs on these crystals were scored, too few for a verdict. Changes between Ag, Cu, Co and Ni on TiN were 0.89 J/m² off, against 1.68 for predicting none. The one change of substrate was 2.7 J/m² off, against a single doubtful angle for Co on ZrN, so the least change is supported only for a change of metal. On TiN and TiC, Ag, Cu, Co and Sn came out 0.5 to 1.2 J/m² too high. Pairs that reacted in the laboratory or were disputed were left out, though some are allowed here, such as Co on TiC. The angle was not scored, and the height is unchecked. Those six are all on the rock salt structure. Two that were found later, Cu on Mo₂C and Ag on Ti₂SnC, were missed by 0.1 and 0.2 J/m². The second was calculated to wet fully, so its value is just twice silver's surface energy. The other structures are unchecked, as are films of Sb, Bi and compounds.", "properties": {"work of adhesion": {"bar": "missed, with an error in a change of 1.30 J/m² where at most 0.45 was allowed, on 4 independent changes where 8 were needed", "least_change_taken_as_resolved": "1.5 J/m²"}}}, "work_of_adhesion_J_per_m2": 3.1, "work_to_part_J_per_m2": 3.1, "work_to_part_before_sides_relax_J_per_m2": 3.47, "work_to_part_by_PET_MAD_J_per_m2": 2.29, "given_back_as_sides_relax_J_per_m2": {"film": 0.23, "ceramic": 0.14}, "contact_angle_degrees": 99, "metal_surface_energy_J_per_m2": 3.64, "ceramic_surface_energy_mean_of_both_faces_J_per_m2": 2.79, "first_layer_above_highest_ceramic_atom_angstrom": 1.88, "first_layer_to_nearest_ceramic_atom": {"Os–Ta": {"least_angstrom": 2.8, "mean_angstrom": 2.97, "film_atoms": 16, "film_atoms_near_the_least": 14, "near_means_within_angstrom": 0.35}, "Os–N": {"least_angstrom": 2.06, "mean_angstrom": 2.27, "film_atoms": 16, "film_atoms_near_the_least": 14, "near_means_within_angstrom": 0.35}}, "in_the_top_angstrom_of_a_cell_of_the_bare_face": "3 N and 3 Ta", "area_angstrom2": 104.4, "film_principal_strains": [0.0599, -0.0463], "angle_as_laid_between_film_shortest_in_plane_bond_and_face_shortest_repeat_degrees": 23.8, "k_mesh": [3, 3, 1], "crystals": ["TaN is indexed in P-62m, with a = 5.189 Å, c = 2.904 Å, as DFT relaxed it. It started from the Crystallography Open Database's entry 2106407, which PET-MAD relaxed first."], "structure_relaxed_by_PET_MAD": {"cell_angstrom": [[-8.988, 2.904, 0.0], [0.0, -11.617, 0.0], [0.0, 0.0, 28.629]], "elements": ["Ta", "Ta", "Ta", "Ta", "Ta", "Ta", "Ta", "Ta", "Ta", "Ta", "Ta", "Ta", "N", "N", "N", "N", "N", "N", "N", "N", "N", "N", "N", "N", "Ta", "Ta", "Ta", "Ta", "Ta", "Ta", "Ta", "Ta", "Ta", "Ta", "Ta", "Ta", "N", "N", "N", "N", "N", "N", "N", "N", "N", "N", "N", "N", "Ta", "Ta", "Ta", "Ta", "Ta", "Ta", "Ta", "Ta", "Ta", "Ta", "Ta", "Ta", "N", "N", "N", "N", "N", "N", "N", "N", "N", "N", "N", "N", "Ta", "Ta", "Ta", "Ta", "Ta", "Ta", "Ta", "Ta", "Ta", "Ta", "Ta", "Ta", "N", "N", "N", "N", "N", "N", "N", "N", "N", "N", "N", "N", "Os", "Os", "Os", "Os", "Os", "Os", "Os", "Os", "Os", "Os", "Os", "Os", "Os", "Os", "Os", "Os", "Os", "Os", "Os", "Os", "Os", "Os", "Os", "Os", "Os", "Os", "Os", "Os", "Os", "Os", "Os", "Os", "Os", "Os", "Os", "Os", "Os", "Os", "Os", "Os", "Os", "Os", "Os", "Os", "Os", "Os", "Os", "Os", "Os", "Os", "Os", "Os", "Os", "Os", "Os", "Os", "Os", "Os", "Os", "Os", "Os", "Os", "Os", "Os"], "positions_angstrom": [[-2.825, -7.261, 6.363], [-2.825, -4.356, 6.363], [-2.825, -1.452, 6.363], [-2.825, -10.165, 6.363], [-0.002, -8.712, 6.491], [-0.002, -5.808, 6.491], [-0.002, -2.904, 6.491], [-0.002, 0.0, 6.491], [-6.167, -7.261, 6.363], [-6.167, -4.357, 6.363], [-6.167, -1.453, 6.363], [-6.167, 1.452, 6.363], [-4.496, -8.713, 6.464], [-4.496, -5.809, 6.464], [-4.496, -2.904, 6.464], [-4.496, -0.0, 6.464], [-7.264, -8.713, 5.5], [-7.264, -5.809, 5.5], [-7.264, -2.905, 5.5], [-7.264, -0.0, 5.5], [-1.728, -8.713, 5.5], [-1.728, -5.808, 5.5], [-1.728, -2.904, 5.5], [-1.728, 0.0, 5.5], [-7.449, -7.261, 8.846], [-7.449, -4.357, 8.846], [-7.449, -1.452, 8.846], [-7.449, 1.452, 8.846], [-4.494, -8.713, 8.682], [-4.494, -5.809, 8.682], [-4.494, -2.904, 8.682], [-4.494, -0.0, 8.682], [-1.54, -7.261, 8.845], [-1.54, -4.357, 8.845], [-1.54, -1.453, 8.845], [-1.54, -10.165, 8.845], [-0.0, -8.713, 9.249], [-0.0, -5.809, 9.249], [-0.0, -2.905, 9.249], [-0.0, -0.0, 9.249], [-2.729, -8.713, 9.819], [-2.729, -5.808, 9.819], [-2.729, -2.904, 9.819], [-2.729, -0.0, 9.819], [-6.259, -8.713, 9.819], [-6.259, -5.808, 9.819], [-6.259, -2.904, 9.819], [-6.259, 0.0, 9.819], [-2.99, -7.262, 11.42], [-2.986, -4.362, 11.394], [-2.994, -1.455, 11.392], [-2.996, -10.159, 11.411], [-0.022, -8.705, 11.344], [0.006, -5.816, 11.345], [0.011, -2.903, 11.327], [-0.028, 0.0, 11.327], [-6.011, -7.254, 11.398], [-6.008, -4.355, 11.411], [-6.001, -1.454, 11.406], [-6.004, 1.46, 11.396], [-4.505, -8.7, 12.257], [-4.497, -5.811, 12.216], [-4.488, -2.921, 12.239], [-4.5, 0.002, 12.215], [-7.289, -8.696, 12.335], [-7.284, -5.8, 12.357], [-7.261, -2.898, 12.401], [-7.251, -0.006, 12.355], [-1.737, -8.72, 12.41], [-1.715, -5.818, 12.366], [-1.712, -2.923, 12.333], [-1.754, 0.013, 12.36], [-7.513, -7.264, 13.941], [-7.471, -4.344, 13.973], [-7.447, -1.425, 13.976], [-7.471, 1.474, 13.918], [-4.525, -7.26, 14.0], [-4.476, -4.352, 13.987], [-4.485, -1.47, 13.962], [-4.517, 1.466, 13.988], [-1.519, -7.261, 13.979], [-1.491, -4.346, 13.944], [-1.531, -1.467, 13.909], [-1.564, -10.192, 13.996], [-0.005, -8.776, 14.597], [-0.004, -5.728, 14.615], [0.08, -2.84, 14.533], [-0.101, -0.042, 14.536], [-3.061, -8.721, 14.798], [-3.017, -5.778, 14.604], [-2.928, -2.925, 14.609], [-3.104, -0.095, 14.65], [-6.079, -8.665, 14.639], [-5.981, -5.822, 14.596], [-5.902, -2.91, 14.739], [-5.936, 0.077, 14.627], [-15.61, 1.338, 16.74], [-11.168, -0.032, 16.559], [-9.276, -2.077, 16.645], [-7.644, -4.052, 16.811], [-13.878, -0.49, 16.673], [-12.123, -2.6, 16.646], [-10.362, -4.484, 16.85], [-8.737, -6.484, 16.636], [-6.848, -8.505, 16.609], [-14.881, -3.07, 16.655], [-13.12, -5.12, 16.708], [-11.411, -6.964, 16.703], [-9.716, -8.998, 16.583], [-8.372, 0.42, 16.564], [-14.61, -7.89, 16.547], [-12.505, 2.202, 16.676], [-8.034, -0.994, 18.784], [-12.497, 0.475, 18.762], [-10.846, -1.553, 18.749], [-9.113, -3.518, 18.866], [-15.352, -0.137, 18.862], [-13.611, -2.079, 18.772], [-11.97, -4.102, 18.826], [-10.212, -6.1, 18.838], [-8.537, -8.102, 18.77], [-7.464, -5.605, 18.813], [-14.699, -4.632, 18.771], [-13.125, -6.71, 18.818], [-11.275, -8.574, 18.782], [-9.751, 0.97, 18.733], [-6.905, -10.102, 18.751], [-14.208, 2.419, 18.781], [-15.492, 1.425, 20.974], [-10.998, -0.027, 20.974], [-9.313, -2.024, 20.974], [-7.628, -4.021, 20.974], [-13.807, -0.572, 20.974], [-12.122, -2.568, 20.974], [-10.436, -4.565, 20.974], [-8.751, -6.562, 20.974], [-7.066, -8.558, 20.974], [-14.93, -3.113, 20.974], [-13.245, -5.11, 20.974], [-11.56, -7.106, 20.974], [-9.875, -9.103, 20.974], [-8.19, 0.517, 20.974], [-14.368, -7.651, 20.974], [-12.683, 1.97, 20.974], [-8.002, -0.995, 23.13], [-12.496, 0.457, 23.13], [-10.811, -1.54, 23.13], [-9.126, -3.536, 23.13], [-15.305, -0.088, 23.13], [-13.62, -2.084, 23.13], [-11.934, -4.081, 23.13], [-10.249, -6.078, 23.13], [-8.564, -8.074, 23.13], [-7.44, -5.533, 23.13], [-14.743, -4.626, 23.13], [-13.058, -6.622, 23.13], [-11.373, -8.619, 23.13], [-9.687, 1.001, 23.13], [-6.879, -10.071, 23.13], [-14.181, 2.454, 23.13]]}, "structure_relaxed_by_DFT": {"cell_angstrom": [[-8.988, 2.904, 0.0], [0.0, -11.617, 0.0], [0.0, 0.0, 28.629]], "elements": ["Ta", "Ta", "Ta", "Ta", "Ta", "Ta", "Ta", "Ta", "Ta", "Ta", "Ta", "Ta", "N", "N", "N", "N", "N", "N", "N", "N", "N", "N", "N", "N", "Ta", "Ta", "Ta", "Ta", "Ta", "Ta", "Ta", "Ta", "Ta", "Ta", "Ta", "Ta", "N", "N", "N", "N", "N", "N", "N", "N", "N", "N", "N", "N", "Ta", "Ta", "Ta", "Ta", "Ta", "Ta", "Ta", "Ta", "Ta", "Ta", "Ta", "Ta", "N", "N", "N", "N", "N", "N", "N", "N", "N", "N", "N", "N", "Ta", "Ta", "Ta", "Ta", "Ta", "Ta", "Ta", "Ta", "Ta", "Ta", "Ta", "Ta", "N", "N", "N", "N", "N", "N", "N", "N", "N", "N", "N", "N", "Os", "Os", "Os", "Os", "Os", "Os", "Os", "Os", "Os", "Os", "Os", "Os", "Os", "Os", "Os", "Os", "Os", "Os", "Os", "Os", "Os", "Os", "Os", "Os", "Os", "Os", "Os", "Os", "Os", "Os", "Os", "Os", "Os", "Os", "Os", "Os", "Os", "Os", "Os", "Os", "Os", "Os", "Os", "Os", "Os", "Os", "Os", "Os", "Os", "Os", "Os", "Os", "Os", "Os", "Os", "Os", "Os", "Os", "Os", "Os", "Os", "Os", "Os", "Os"], "positions_angstrom": [[-2.825, -7.261, 6.363], [-2.825, -4.356, 6.363], [-2.825, -1.452, 6.363], [-2.825, -10.165, 6.363], [-0.002, -8.712, 6.491], [-0.002, -5.808, 6.491], [-0.002, -2.904, 6.491], [-0.002, 0.0, 6.491], [-6.167, -7.261, 6.363], [-6.167, -4.357, 6.363], [-6.167, -1.453, 6.363], [-6.167, 1.452, 6.363], [-4.496, -8.713, 6.464], [-4.496, -5.809, 6.464], [-4.496, -2.904, 6.464], [-4.496, -0.0, 6.464], [-7.264, -8.713, 5.5], [-7.264, -5.809, 5.5], [-7.264, -2.905, 5.5], [-7.264, -0.0, 5.5], [-1.728, -8.713, 5.5], [-1.728, -5.808, 5.5], [-1.728, -2.904, 5.5], [-1.728, 0.0, 5.5], [-7.449, -7.261, 8.846], [-7.449, -4.357, 8.846], [-7.449, -1.452, 8.846], [-7.449, 1.452, 8.846], [-4.494, -8.713, 8.682], [-4.494, -5.809, 8.682], [-4.494, -2.904, 8.682], [-4.494, -0.0, 8.682], [-1.54, -7.261, 8.845], [-1.54, -4.357, 8.845], [-1.54, -1.453, 8.845], [-1.54, -10.165, 8.845], [-0.0, -8.713, 9.249], [-0.0, -5.809, 9.249], [-0.0, -2.905, 9.249], [-0.0, -0.0, 9.249], [-2.729, -8.713, 9.819], [-2.729, -5.808, 9.819], [-2.729, -2.904, 9.819], [-2.729, 0.0, 9.819], [-6.259, -8.713, 9.819], [-6.259, -5.808, 9.819], [-6.259, -2.904, 9.819], [-6.259, 0.0, 9.819], [-2.992, -7.262, 11.413], [-3.002, -4.359, 11.39], [-3.006, -1.452, 11.387], [-2.993, -10.162, 11.409], [-0.014, -8.711, 11.341], [0.008, -5.809, 11.339], [0.007, -2.9, 11.317], [-0.013, 0.002, 11.321], [-5.989, -7.254, 11.394], [-6.0, -4.352, 11.411], [-5.994, -1.451, 11.404], [-5.981, 1.457, 11.386], [-4.494, -8.702, 12.236], [-4.497, -5.805, 12.201], [-4.495, -2.909, 12.228], [-4.495, 0.003, 12.2], [-7.261, -8.697, 12.325], [-7.261, -5.802, 12.348], [-7.248, -2.893, 12.387], [-7.239, 0.008, 12.337], [-1.745, -8.72, 12.395], [-1.732, -5.81, 12.349], [-1.73, -2.912, 12.322], [-1.756, 0.002, 12.349], [-7.493, -7.258, 13.914], [-7.481, -4.345, 13.98], [-7.465, -1.413, 13.954], [-7.466, 1.475, 13.891], [-4.512, -7.253, 13.971], [-4.485, -4.358, 13.966], [-4.494, -1.458, 13.949], [-4.499, 1.459, 13.961], [-1.507, -7.26, 13.984], [-1.509, -4.352, 13.907], [-1.53, -1.465, 13.898], [-1.54, -10.196, 13.98], [0.002, -8.798, 14.556], [-0.007, -5.706, 14.556], [0.077, -2.842, 14.494], [-0.087, -0.048, 14.508], [-3.049, -8.728, 14.749], [-3.016, -5.774, 14.581], [-2.923, -2.935, 14.592], [-3.078, -0.102, 14.612], [-6.074, -8.669, 14.611], [-5.982, -5.828, 14.587], [-5.93, -2.864, 14.724], [-5.946, 0.096, 14.581], [-15.567, 1.281, 16.673], [-11.163, -0.072, 16.537], [-9.26, -2.115, 16.614], [-7.655, -4.108, 16.76], [-13.86, -0.532, 16.659], [-12.118, -2.63, 16.619], [-10.353, -4.516, 16.787], [-8.75, -6.517, 16.612], [-6.843, -8.544, 16.57], [-14.879, -3.1, 16.638], [-13.135, -5.173, 16.668], [-11.434, -7.014, 16.698], [-9.727, -9.038, 16.546], [-8.336, 0.386, 16.538], [-14.601, -7.929, 16.529], [-12.479, 2.167, 16.627], [-8.013, -1.033, 18.73], [-12.477, 0.436, 18.715], [-10.828, -1.584, 18.711], [-9.114, -3.57, 18.807], [-15.335, -0.167, 18.791], [-13.604, -2.122, 18.726], [-11.951, -4.141, 18.767], [-10.214, -6.128, 18.778], [-8.534, -8.137, 18.712], [-7.443, -5.623, 18.767], [-14.715, -4.685, 18.724], [-13.103, -6.726, 18.763], [-11.299, -8.631, 18.743], [-9.719, 0.939, 18.69], [-6.901, -10.14, 18.709], [-14.196, 2.388, 18.725], [-15.48, 1.394, 20.875], [-10.986, -0.058, 20.875], [-9.301, -2.055, 20.875], [-7.616, -4.052, 20.875], [-13.795, -0.603, 20.875], [-12.11, -2.6, 20.875], [-10.424, -4.596, 20.875], [-8.739, -6.593, 20.875], [-7.054, -8.59, 20.875], [-14.918, -3.144, 20.875], [-13.233, -5.141, 20.875], [-11.548, -7.138, 20.875], [-9.863, -9.134, 20.875], [-8.178, 0.486, 20.875], [-14.356, -7.682, 20.875], [-12.671, 1.938, 20.875], [-7.99, -1.027, 23.031], [-12.484, 0.426, 23.031], [-10.799, -1.571, 23.031], [-9.114, -3.568, 23.031], [-15.293, -0.119, 23.031], [-13.608, -2.116, 23.031], [-11.922, -4.112, 23.031], [-10.237, -6.109, 23.031], [-8.552, -8.106, 23.031], [-7.428, -5.564, 23.031], [-14.731, -4.657, 23.031], [-13.046, -6.654, 23.031], [-11.361, -8.65, 23.031], [-9.675, 0.97, 23.031], [-6.867, -10.102, 23.031], [-14.169, 2.422, 23.031]]}, "run_times": ["search of a film's placings with PET-MAD (160 atoms): 105 s on 16 vCPUs (AMD EPYC).", "r²SCAN+rVV10 relaxation of a slab, 5 runs (64 to 160 atoms): 46 to 653 s each on 16 vCPUs (AMD EPYC)."]}